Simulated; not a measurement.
{"formula": "CaCo2Zn9", "space_group": "I4_1/amd", "property": "orbital make-up of the electronic states", "method": {"name": "r²SCAN, with Löwdin's projections of the states", "program": "our DFT code", "known_error": "In our tests on 61 crystals, our DFT code and VASP agreed within 0.05 eV on a centre and 1 point on a share nine times in ten, but another choice of orbitals often changes a share by 10 to 60% of itself, and typically moves a centre by 0.1 eV, or by 0.3 for an early metal's d and 0.7 for a metal's p."}, "notes": ["Our DFT code projects the states on free atoms' orbitals, made orthogonal by Löwdin's method, and our own script averages over energy, so counts and shares are approximate.", "A shell's centre is the mean energy of the middle 80% of its filled states, over all its element's atoms, and its marks are the means around their 10% and 90% points. Its count includes its share of the bonds, so a formally empty shell has one too.", "In our tests against measurement (in arXiv:1505.05245 and arXiv:2007.11150), r²SCAN put the d states of Zn and Cd 1.6 to 3.2 eV too high.", "Energies are from the Fermi level, and states are counted down to −12 eV, or −17 for Zn 3d. A shell may have gaps between its marks, so its centre is a mean and needn't be a level. Weight in a distant band can pull a mark far out, and the centre too.", "Densities of states are of both spins, and are converged to about 5%, except beside narrow peaks and in dips. Those at the Fermi level are averaged over about 0.1 eV, so beside a steep edge they take in its tail.", "The empty d shell of Ca is projected on for the shares, and not for the counts.", "The d shell of Ca is wide enough to take in part of the neighbours' states, so its weight at the Fermi level can be too high.", "The remaining notes are on the crystal's structure and ground state.", "r²SCAN puts the magnetic metals Cr, Fe and Co too low in energy beside many of their compounds, so one that has been made can seem unstable, most of all where that element is among its competing phases.", "r²SCAN can give a metal moments that are too large, or that the real one lacks, and can choose the wrong order."], "caution": "Some of these results are doubtful; see the notes after them.", "structure": {"origin_choice": 2, "cell": {"a": 10.337, "c": 6.705}, "sites": [["Ca", "4a", 0, 0.75, 0.125], ["Co", "8d", 0, 0, 0.5], ["Zn", "4b", 0, 0.25, 0.375], ["Zn", "32i", 0.1219, 0.0435, 0.19]], "relaxed_in": "r²SCAN", "starting_structure": "a calculated one from the Alexandria database"}, "values": {"filled_shells": {"Co 3d": {"electrons_per_atom": 8.1, "centre_eV": -1.99, "lower_mark_eV": -3.6, "upper_mark_eV": -0.6}, "Zn 3d": {"electrons_per_atom": 10.0, "centre_eV": -7.57, "lower_mark_eV": -8.2, "upper_mark_eV": -7.0}}, "states_at_the_fermi_level_per_eV_per_atom": 0.42, "mean_states_per_eV_per_atom_in_ranges_from_the_fermi_level": {"−1.5 to 0 eV": 0.58, "−0.3 to 0 eV": 0.43, "0 to 0.3 eV": 0.49, "0 to 1.5 eV": 0.36}, "shares_at_the_fermi_level_percent": {"Co 3d": 38, "Ca 3d": 10, "Zn 3d": 2, "the rest": 51}, "states_at_the_fermi_level_per_eV_per_atom_of_its_element": {"Ca 3d": 0.49, "Co 3d": 0.95, "Zn 3d": 0.009}}, "ground_state": {"method": "r²SCAN", "program": "our DFT code", "energy_above_hull_meV_per_atom": 53, "magnetic_order": "antiferromagnetic"}, "notes_on_the_results": {"notes": ["Within 1.5 eV of the Fermi level the density of states, per eV and atom and averaged over about 0.1 eV, is highest (0.96) at −1.10 eV. Within 1.5 eV of the Fermi level it is lowest (0.19) at the upper end of that range.", "The rest of the states lies in shells that aren't named, such as most elements' outer s, or in no orbital, as between the atoms. At the Fermi level it is so large that the named shells are a poor description. Most metals' empty p shells aren't projected on, so their neighbours' counts and shares take in part of that weight."]}, "run_times": {"this_property": ["Our DFT code, r²SCAN single point with density of states, 2 runs (24 atoms, 7×7×7 k-mesh, 12×12×12 k-mesh for the density of states, spin-polarised): 6.0 to 13 min each on 16 vCPUs.", "Of these, the runs added for the analysis of the shells (methods run: r²SCAN) used 95 vCPU-minutes.", "Of these, the runs added for the analysis of the Fermi level (methods run: r²SCAN) used 3.5 vCPU-hours.", "A calculation may also rest on runs that weren't added for it."]}}